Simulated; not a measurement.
{"formula": "La5Y4Mg", "space_group": "P4/mmm", "property": "magnetic ground state among collinear orders", "method": {"name": "r²SCAN", "program": "dft", "known_error": "On metals with no moment on V to Ni or in an f shell in our tests, it told rightly whether a magnet has a net moment or is an antiferromagnet in 4 of 7, gave moments to 7 of 18 that have no magnetic order, and made weak magnets' moments several times too large. Its competing phases and elements may have used any of our builds. Put on one zero, their energies agreed within 0.13 meV per atom in nine of ten, but about one magnetic run in fifty ended in another state."}, "notes": ["The moments are spins alone, and a site's is that within a sphere whose radius is about 0.4 of its atom's shortest bond.", "A label such as La3 counts that element's sites, in the structure's order.", "r²SCAN can give a metal moments that are too large, or that the real one lacks, and can choose the wrong order."], "caution": "Some of these results are doubtful; see the notes after them.", "values": {"magnetic_order": "antiferromagnetic", "kind_of_order_is_decided_in_this_method": true, "net_moment_μB_per_formula_unit": 0.0, "site_moments_μB": {"La3": [0.26, -0.26], "Y2": [0.09, -0.09]}, "list_of_orders": [{"order": "the ground state's order (spins opposed in all of the La3–La3 pairs at 4.29 Å)", "energy_meV_per_magnetic_atom": -31}, {"order": "spins opposed in half of the Y1–Y1 pairs at 3.83 Å and all of the La3–La3 pairs at 4.29 Å (0.1 μB on La and 0.2 μB on only half of the Y)", "energy_meV_per_magnetic_atom": -19.0}, {"order": "parallel spins (0.1 μB on La and 0.2 μB on only half of the Y)", "energy_meV_per_magnetic_atom": -15.9}, {"order": "spins opposed in all of the La1–Y1 pairs at 3.67 Å, none of the Y1–Y1 pairs at 3.83 Å and none of the La3–La3 pairs at 4.29 Å (0.3 μB on La and 0.2 μB on Y)", "energy_meV_per_magnetic_atom": 0}]}, "structure": {"cell": {"a": 3.813, "c": 24.135}, "sites": [["La", "1a", 0, 0, 0], ["La", "2g", 0, 0, 0.2047], ["La", "2g", 0, 0, 0.4105], ["Y", "2h", 0.5, 0.5, 0.1023], ["Y", "2h", 0.5, 0.5, 0.3065], ["Mg", "1d", 0.5, 0.5, 0.5]], "relaxed_in": "r²SCAN", "starting_structure": "a calculated one from the Alexandria database"}, "ground_state": {"method": "r²SCAN", "program": "dft", "energy_above_hull_meV_per_atom": 27}, "notes_on_the_results": {"notes": ["By their coarse meshes of k-points, the list's energies can be several meV off.", "Spins are parallel out to 3.81 Å, and opposed in all of the La3–La3 pairs at 4.32 Å and in none at 5.39 Å. The spins form alternating (001) layers, 4.3 to 19.8 Å apart.", "This is the lowest state found from 22 collinear starts. The list's distances and energies, per magnetic atom, are from rougher runs with fewer k-points, on the structure relaxed from parallel spins. With the two compared states relaxed and with the full k-points, this state lies 14.4 meV per magnetic atom below parallel spins. The list leaves out further states, from −14.7 up. The atoms that count as magnetic here are 2/5 of the La."]}}